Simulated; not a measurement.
{"formula": "GaAlSe3", "space_group": "Cmc2_1", "property": "one free layer's structure and bands, and the energy to peel it off the crystal", "method": {"name": "r²SCAN+rVV10, with HSE06 for the gap that is marked so", "program": "dft", "known_error": "In our tests its exfoliation energies lay within the wide scatter of measurements for three crystals and 35% under the one measurement for a fourth, the gaps of 11 monolayers were on average a fifth narrower than tunnelling spectra give on a substrate (which itself narrows them), and the ionisation energies of three dichalcogenides were within 0.15 eV of the usual values on a substrate, so that with the narrow gaps their affinities came out 0.4 to 0.6 eV too large, while wide-gap BN's ionisation energy was 1.5 eV too small. Those tests were all without HSE06."}, "notes": ["X lies along the layer's a, and Y along its b.", "The layer's values leave out spin–orbit coupling.", "The shortest contact between the crystal's layers is Se–Se.", "The layer was relaxed with about 14 Å of vacuum between its images, keeping its symmetry, and wasn't tested for distortions or unstable vibrations. Its cell is converged to about 0.3% by its stress, with any steps made between relaxations in fixed cells.", "The space group and the ground state are the bulk crystal's, as are the sizes of the errors in the later notes, though their warnings about the method hold for the layer too.", "The remaining notes are on the crystal's structure and ground state.", "The gap in r²SCAN+rVV10 is typically 20 to 30% too narrow, by our tests."], "caution": "Some of these results are doubtful; see the notes after them.", "values": {"exfoliation_energy_meV_per_Å2": 17.2, "exfoliation_energy_meV_per_atom": 40, "layer_band_gap_eV": 2.49, "layer_gap_is_direct": null, "layer_least_direct_gap_eV": 2.54, "layer_least_direct_gap_at": "a point 0.5 of the way from Γ to Y", "layer_band_gap_hse06_eV": 2.9, "layer_ionisation_energy_eV": 6.44, "layer_electron_affinity_eV": 3.95, "layer_magnetic_order": "none", "layer_thickness_between_outermost_nuclei_Å": 7.16, "layer_strain_when_freed_percent": {"least": -0.2, "greatest": 0.1}, "layer_spacing_in_the_crystal_Å": 9.77, "shortest_contact_between_layers_Å": 3.92}, "structure": {"free_layer": {"layer_group_in_its_standard_setting": "pm2_1n", "cell": {"a": 3.773, "b": 6.196, "gamma": 90.0}, "columns": ["element", "x", "y", "height_Å"], "atoms": [["Ga", 0.5, 0.5309, -2.511], ["Ga", 0.0, 0.0309, 2.511], ["Al", 0.0, 0.9689, -1.589], ["Al", 0.5, 0.4689, 1.589], ["Se", 0.0, 0.6988, -3.581], ["Se", 0.5, 0.1535, -2.781], ["Se", 0.5, 0.7365, -0.43], ["Se", 0.0, 0.2365, 0.43], ["Se", 0.0, 0.6535, 2.781], ["Se", 0.5, 0.1988, 3.581]], "relaxed_in": "r²SCAN+rVV10"}, "bulk_crystal": {"cell": {"a": 3.782, "b": 19.548, "c": 6.189}, "sites": [["Ga", "4a", 0, 0.1206, 0], ["Al", "4a", 0, 0.3308, 0.0625], ["Se", "4a", 0, 0.1083, 0.3783], ["Se", "4a", 0, 0.2276, 0.7962], ["Se", "4a", 0, 0.4335, 0.3305]], "relaxed_in": "r²SCAN+rVV10", "starting_structure": "a calculated one from the Alexandria database"}}, "ground_state": {"method": "r²SCAN+rVV10", "program": "dft", "energy_above_hull_meV_per_atom": 15, "magnetic_order": "none"}, "notes_on_the_results": {"notes": ["The layer's gap comes out indirect, with its valence top at a point 0.2 of the way from Γ to Y and its conduction bottom at a point 0.6 of the way from Γ to Y, but by under 0.1 eV, too little for the method to settle.", "In HSE06, by the DFT code, at the same positions and without spin–orbit coupling, the layer's gap is 2.90 eV, direct or nearly so. The crystal's gap in HSE06 is 2.62 eV."]}, "run_times": {"this_property": ["r²SCAN+rVV10 single point, 8 runs (10 atoms): from 8 s (72 k-points) to 19 s (24 k-points, cell with vacuum) on 4 vCPUs (AMD EPYC), summing to 1.9 min.", "r²SCAN+rVV10 relaxation in a fixed cell, 4 runs (10 atoms, 24 k-points, cell with vacuum): from 18 s (5 steps) to 24 s (4 steps) on 4 vCPUs (AMD EPYC), summing to 80 s.", "r²SCAN+rVV10 single point with band energies, 2 runs (10 atoms, 24 k-points, cell with vacuum): 15 s (bands at 31 k-points) and 24 s (bands at 66 k-points) on 16 vCPUs (AMD EPYC).", "r²SCAN+rVV10 single point with band energies (10 atoms, 24 k-points, bands at 16 k-points, cell with vacuum): 30 s on 4 vCPUs (AMD EPYC).", "HSE06 single point with band energies (10 atoms, 24 k-points, bands at 6 k-points, cell with vacuum): 30 s on 32 vCPUs (AMD EPYC).", "HSE06 single point with band energies (10 atoms, 48 k-points, bands at 5 k-points): 43 s on 16 vCPUs (AMD EPYC).", "Together these used 53 vCPU-minutes."]}}